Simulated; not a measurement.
{"step": "H2* + F* → HF* + H*", "face": "Mo₅Si₃(110)", "about": "Part of a network of reactions for the thermal atomic layer deposition of Mo5Si3 on itself. The slab was cut from the crystal at rev-vdW-DF2's lattice (a = 9.661, c = 4.905 Å), and is 6.8 Å thick, with its lowest 39% of atoms held and Si outermost. In rev-vdW-DF2 it had the lowest surface energy of 18 endings of 3 low-index faces that aren't polar, each in its smallest cell, at chemical potentials midway between those of the film's equilibria with its two neighbouring solids. In rev-vdW-DF2's tests of this slab with Cl, CO and an adatom, a finer k-mesh than the energies' moved an energy of adsorption by up to 0.01 eV (0.7%), a wider cell (where the site was the same) by 0.010 eV (0.5%), and more held layers by 0.11 eV (5.8%), where the percentages are of those energies' mean size.", "method": "Plane-wave PAW DFT in our DFT code. rev-vdW-DF2 made the structures and vibrations, from starts that learned potentials proposed, and r²SCAN+rVV10, optB88-vdW and RPBE are single points on those structures. optB88-vdW is close kin to rev-vdW-DF2, so their agreement shows little, and RPBE has no dispersion, so it binds large fragments too weakly. A star marks what is adsorbed. Each fragment is alone in its cell on a clean face, where a film that grows is crowded and rough. Energies are electronic, with no zero-point energy unless they say so. The slab is Mo30Si24, with its lowest 21 atoms held, in a cell of 1.01 nm² by 22.5 Å, with a dipole correction. Its k-mesh is 2×2 shifted for structures and 3×3 for energies, which are extrapolated from a Gaussian smearing of 0.2 eV. Each energy had a search for lower electronic states. rev-vdW-DF2's also tested for a magnet, and the other methods have spin only where it found one. Wavenumbers are with the slab held still, so by the reduced mass the stretch of a bond to one of its atoms is too low, by up to about half where that atom is much the lighter. Reactants and products are each at their lowest found, and apart, from runs that aren't among those timed here. For a metal complex that any cycle doses, a whole silane, H2, O2, O3 and N2O, that is only among the forms in which it lands from the gas. Atoms count as bonded within 1.22 times the sum of their covalent radii plus 0.1 Å, and hollows of different stacking aren't told apart.", "search": "The learned potential PET-MAD began 18 scans and 40 guesses with the bonds half made, and refined the lowest, which it also tried at 24 other places. Another learned potential climbed from 32 copies of the lowest tops. DFT tried 4 of the lowest paths, and a lower one may exist. Moves between sites and conformers are taken to be faster than the step. One calculator jumped between all these structures, which is the likely cause of any warning on its trajectory's energy.", "known_errors": ["Against 15 barriers of small molecules on Ru, Rh, Ir and NiAl, derived from measurements (three are those of functionals that match molecular beams, one of them RPBE), the mean absolute error was 0.41 eV (46% of the mean size) in rev-vdW-DF2, 0.50 (55%) in r²SCAN+rVV10, 0.35 (39%) in optB88-vdW and 0.16 (18%) in RPBE. On average rev-vdW-DF2 put the 7 from the gas 0.56 eV (77%) too low, the 5 splittings on the surface 0.29 eV (31%) too low and the 3 recombinations 0.28 eV (22%) too high. In rev-vdW-DF2, 29 differences between them of over 0.2 eV (0.87 on average) were 58% off, and 86% had the right sign. So rev-vdW-DF2 missed our pass mark (0.2 eV and 25%, with differences under 50% off and 85% right in sign). RPBE met it. Trends between faces are barely tested. No measured case had a halogen, a precursor or a large ligand, or was on Mo or a silicide.", "A random 162 steps were searched again on PET-MAD alone, about three times as hard and from another seed. In rev-vdW-DF2 its top was over 0.1 eV lower (about 14% of a typical barrier) in 24, and that much higher in 11. Only 10 of the lower ones were converged saddles that lead to the products, and those were at most 0.5 eV lower.", "As a test of the program alone, VASP made r²SCAN+rVV10 single points on the same structures for 1099 steps of smaller fragments without spin. Its barriers differed from our DFT code's by a mean 0.004 eV (0.6% of their mean size), and by at most 0.03."], "outcome": "The top is a saddle that was converged on DFT's forces, with a negative curvature along its mode. DFT relaxations from its two sides gave the structures before and after it. Those could stop at 0.05 eV/Å, so either may be a shelf and no true minimum. It's the highest point of a path of several stages, not all of which DFT followed. The reactants are still whole on both sides of this saddle, so it only changes how they're bound. A further search went on from there towards the products, and its top lies 0.02 eV lower in rev-vdW-DF2.", "top_above_the_reactants_eV": {"rev-vdW-DF2": 0.9, "r²SCAN+rVV10": 0.92, "optB88-vdW": 0.89, "RPBE": 1.08, "range": "0.19 eV, 20% of their mean size (0.03 eV without RPBE)"}, "reaction_energy_eV": {"rev-vdW-DF2": 0.47, "r²SCAN+rVV10": 0.47, "optB88-vdW": 0.55, "RPBE": 0.44, "range": "0.11 eV, 23% of their mean size (0.08 eV without RPBE)", "signs": "agree"}, "rates": {"about": "By transition-state theory, at kT/h over the highest in free energy of the top and the two sides, with no tunnelling, diffusion or count of equivalent paths. Where two fragments meet, a constant is per site, and is to be multiplied by both coverages. The adsorbate's atoms vibrate harmonically on a rigid slab, with imaginary modes and those under 50 cm⁻¹ raised to that, which understates the entropy of what is loosely bound.", "°C": [200, 300, 400], "forward": {"rev-vdW-DF2_zero_point_change_to_the_top_eV": 0.05, "rev-vdW-DF2_prefactor_over_the_top_at_300_°C_per_s": "5.7e+10", "log10_rate_constant_per_s": {"rev-vdW-DF2": [0.8, 2.4, 3.6], "r²SCAN+rVV10": [0.6, 2.3, 3.5], "optB88-vdW": [0.9, 2.5, 3.7], "RPBE": [-1.1, 0.9, 2.3], "range": [2.0, 1.6, 1.4], "range_without_RPBE": [0.3, 0.2, 0.2]}}, "backward": {"rev-vdW-DF2_zero_point_change_to_the_top_eV": -0.06, "rev-vdW-DF2_prefactor_over_the_top_at_300_°C_per_s": "1.3e+12", "log10_rate_constant_per_s": {"rev-vdW-DF2": [8.0, 8.8, 9.3], "r²SCAN+rVV10": [7.9, 8.7, 9.2], "optB88-vdW": [9.1, 9.6, 10.1], "RPBE": [5.9, 7.0, 7.8], "range": [3.2, 2.6, 2.3], "range_without_RPBE": [1.2, 0.9, 0.9]}}}, "in_rev-vdW-DF2": {"apart": {"H2*": "no bond to the slab", "F*": "F to 1 Si", "HF*": "no bond to the slab", "H*": "H to 2 Mo"}, "along_the_path": {"before": {"eV_against_the_top_on_the_structures_mesh": -0.76, "parting_H1–H2_Å": 0.75, "forming_H1–F3_Å": 2.77, "bonded": "F to 2 Mo"}, "top": {"eV_against_the_top_on_the_structures_mesh": 0.0, "parting_H1–H2_Å": 0.77, "forming_H1–F3_Å": 1.89, "bonded": "F to 1 Mo"}, "after": {"eV_against_the_top_on_the_structures_mesh": -0.34, "parting_H1–H2_Å": 0.84, "forming_H1–F3_Å": 1.71, "bonded": "H to 1 Mo (×2); F to 1 Mo"}}, "at_the_top": {"bonds_to_the_slab_Å": {"F3–Mo(s)": [1.97]}, "own_bonds_Å": {"H1–H2": 0.77}, "bader_charge_e": -0.69, "bader_charges_e": {"H1": 0.07, "H2": -0.08, "F3": -0.68}, "work_function_eV": {"clean": 4.92, "with_it": 5.08}, "d_band_centre_of_the_bonded_atoms_when_clean_eV": -0.32, "largest_move_of_a_slab_atom_Å": 0.16, "wavenumbers_cm-1": "365i 85 157 169 350 458 516 621 4007", "structure_Å": "H1 0.00 0.00 1.67; H2 0.63 0.43 1.63; F3 -1.47 -1.02 1.06; Mo(s) -1.68 -1.40 -0.86"}}, "run_times": ["a search for a fragment's poses with the learned potential PET-MAD (56 atoms): 132 s on 16 vCPUs (Intel Xeon).", "a search for a step's saddles with the learned potential PET-MAD, 2 runs (57 atoms): 1,298 to 1,482 s each on 16 vCPUs (AMD EPYC, Intel Xeon).", "rev-vdW-DF2 search for a saddle and its ends in our DFT code, with the learned potential PET-MAD choosing the steps, 3 runs (57 atoms): 396 to 577 s each on 16 vCPUs (AMD EPYC, Intel Xeon).", "rev-vdW-DF2 relaxation of a slab in our DFT code (54 atoms): 20 s on 16 vCPUs (AMD EPYC).", "rev-vdW-DF2 single point on a slab in our DFT code, with a search for lower electronic states, 3 runs (54 to 57 atoms): 14 to 156 s each on 16 vCPUs (AMD EPYC, Intel Xeon).", "r²SCAN+rVV10 single point on a slab in our DFT code, with a search for lower electronic states, 2 runs (54 to 57 atoms): 105 to 261 s each on 16 vCPUs (Intel Xeon).", "optB88-vdW single point on a slab in our DFT code, with a search for lower electronic states, 2 runs (54 to 57 atoms): 19 to 31 s each on 16 vCPUs (AMD EPYC).", "RPBE single point on a slab in our DFT code, with a search for lower electronic states, 2 runs (54 to 57 atoms): 16 to 23 s each on 16 vCPUs (AMD EPYC, Intel Xeon).", "searches for saddles and their ends with a learned potential, and not DFT (57 atoms): 24 s on one shared H100.", "rev-vdW-DF2 force constants of an adsorbate by finite differences in our DFT code (57 atoms): 202 s on 16 vCPUs (AMD EPYC)."]}